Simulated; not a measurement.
{"formula": "VWO4", "space_group": "Cmmm", "property": "pair of antisites", "of": {"defect": "V and W on each other's sites", "charge": 0}, "method": {"name": "r²SCAN+U (U = 1 eV on V and 3 eV on W) supercell, relaxed in a fixed cell", "program": "dft", "known_error": "It wasn't checked against measurement; in our tests larger cells changed it by up to 0.52 eV, and may change it by more where the two atoms aren't neighbours or leave their sites."}, "notes": ["Only the neutral defect was calculated, though in a crystal with a gap a charged one may cost less.", "The values leave out spin–orbit coupling.", "The remaining notes are on the crystal's structure and ground state.", "The gap in r²SCAN+U may be too narrow, but a U on Mo or W can also open a gap in a crystal that is really a metal.", "The magnetic orders were compared without spin–orbit coupling, which is strong on W, and can change which is lowest.", "r²SCAN+U can choose the wrong magnetic order, or give one to a crystal that really has none."], "caution": "The crystal's structure or ground state is in some doubt; see the notes after the results.", "structure": {"cell": {"a": 6.41, "b": 6.487, "c": 3.152}, "sites": [["V", "2a", 0, 0, 0], ["W", "2c", 0.5, 0, 0.5], ["O", "4h", 0.2034, 0, 0.5], ["O", "4i", 0, 0.305, 0]], "relaxed_in": "r²SCAN+U (U = 1 eV on V and 3 eV on W)", "starting_structure": "a guess, made by putting other elements into another crystal's structure, and relaxing or resizing it with learned potentials"}, "values": {"energy_to_exchange_two_nearby_atoms_eV": null}, "ground_state": {"method": "r²SCAN+U", "program": "dft", "energy_above_hull_meV_per_atom": 0, "magnetic_order": "ferromagnetic"}, "notes_on_the_results": {"notes": ["Its energy isn't settled. It changes how the orbitals are filled over 5.3 Å away, so the supercell has left the crystal's state. In a supercell of 96 atoms that repeats every 11.1 Å, the calculation gave 0.66 eV for the exchange of V–W (3.57 Å). The swap is set against the supercell relaxed without it, which lies 0.14 eV under the undistorted crystal. A lone swap's energy in this crystal may be very different, so nothing here counts as a value. A learned potential (PET-OMat) gave DFT its first guess.", "The remaining notes are on the crystal's structure and ground state.", "The gap depends on the magnetic order: on the k-points of the final runs in r²SCAN+U, an order with opposed spins at +10.0 meV per V or W atom has a gap about 0.6 eV wider than the given order's.", "A U works against bonds between atoms of Mo or W, and favours moments in their place. In this crystal, atoms of Mo or W have moments, and their polyhedra share edges or faces. Not all such neighbours really bond. But if these do, their moments, their couplings and the gap may be false, and a form with shorter bonds may be more stable. An oxide may also seem much more stable than it is: of 36 with such moments, the U lowered the energy above the hull in 28, and by over 100 meV per atom in 11."]}, "run_times": {"this_property": ["The learned potential PET-OMat, relaxations of a supercell with an antisite pair (96 atoms, 2 defect positions): 59 s on 16 vCPUs (AMD EPYC).", "r²SCAN+U relaxation in a fixed cell, 3 runs (96 atoms, 2×2×2 k-mesh, spin-polarised): from 3.5 min (11 steps) to 5.5 min (16 steps) on 16 vCPUs (AMD EPYC), summing to 13 min.", "r²SCAN+U single point, 8 runs (96 atoms, spin-polarised): from 70 s (2×2×2 k-mesh) to 7.5 min (45 k-points) on 16 vCPUs, summing to 25 min.", "r²SCAN+U single point, 2 runs (6 atoms, spin-polarised): 9 s (128 k-points) and 16 s (720 k-points) on 4 vCPUs (AMD EPYC).", "Together these used 10 vCPU-hours.", "Its runs, timed or not, include those on the perfect crystal."]}}